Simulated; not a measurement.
{"formula": "Sr2Zn2As3", "space_group": "C2/m", "property": "self-trapping of a carrier as a small polaron", "of": {"carrier": "hole"}, "method": {"name": "r²SCAN supercell at one k-point, searched from several distortions in PBEsol, with the carrier's self-interaction avoided by taking its energy from an orbital of the distorted, neutral cell and its forces from a run with a twentieth of it, and corrected for the cell's size", "program": "VASP 6.6.1, with our DFT code for the permittivities, and pydefect 0.10.1 for the correction", "known_error": "In 34 cases in oxides and halides, of which only three were free holes, it agreed with measurement on whether a carrier traps itself."}, "caution": "Some of these results are doubtful; see the notes after them.", "values": {"trapping_energy_eV": null}, "structure": {"cell": {"a": 16.28, "b": 4.28, "c": 11.967, "beta": 126.31}, "sites": [["Sr", "4i", 0.1069, 0, 0.4505], ["Sr", "4i", 0.2337, 0, 0.8369], ["Zn", "4i", 0.0879, 0, 0.1493], ["Zn", "4i", 0.4618, 0, 0.187], ["As", "4i", 0.109, 0, 0.9563], ["As", "4i", 0.3498, 0, 0.7059], ["As", "4i", 0.4252, 0, 0.3751]], "relaxed_in": "r²SCAN", "starting_structure": "a measured one from the Crystallography Open Database"}, "ground_state": {"method": "r²SCAN", "program": "our DFT code", "energy_above_hull_meV_per_atom": 0, "magnetic_order": "none"}, "notes_on_the_results": {"notes": ["The supercell has 56 atoms, and its images lie 10.4 Å apart. In that cell, at one mean-value k-point, away from Γ, VASP relaxed five starting distortions with PBEsol, in which none gave a state that counts as trapped, and then the likeliest of them with r²SCAN. In r²SCAN, at that k-point, the undistorted cell's highest filled orbital is 79% on As, 15% on Sr and 7% on Zn, counting only what lies within spheres about the atoms. The hole's level is the energy of the highest filled orbital of the distorted, neutral cell.", "Self-trapping energy: not settled, since from one starting structure its level reached the other band edge, which a semilocal gap puts too near, and the method can't follow it there.", "In the lowest localised structure that was reached in r²SCAN, by a relaxation that didn't finish, the hole costs 1.21 eV more than a free one at the valence-band top, and its level lies 0.43 eV above that edge. That energy includes anything that the crystal would gain by the same distortion without the hole. These numbers, and the structure below, are only for information and may be wrong.", "The carrier is shared by two As that were already bonded, and hold 21% of its orbital each. Their bond shortens from 2.50 to 2.24 Å. The first As's bond to Zn, of 2.65 Å, lengthens by 0.16 Å, and its 6 bonds to Sr, of 3.15 to 3.32 Å, lengthen by between 0.16 and 0.25 Å.", "These energies already include pydefect's correction for the cell's small size, mostly for the ions' polarisation beyond it. It lowers the hole's energy by 0.12 eV and deepens its level by 0.19 eV, but those parts depend on the supercell. The correction uses a high-frequency permittivity of 9.4 to 10.8 by axis, and a static permittivity of 16.5 to 18.8 by axis, from our DFT code's perturbation theory with r²SCAN. That functional gives this crystal a direct gap of only 0.40 eV, so the permittivity is a rough one, from a coarse k-mesh that avoids the points of high symmetry.", "The remaining notes are on the crystal's structure and ground state.", "In r²SCAN, a gap as narrow as this crystal's is often half the real one, or less."]}, "run_times": {"this_property": ["Our DFT code, r²SCAN single point (14 atoms, 36 k-points): 15 s on 4 vCPUs (AMD EPYC).", "Our DFT code, r²SCAN DFPT permittivity and Born charges with their ground state (14 atoms, 30 k-points): 3.9 min on 16 vCPUs (AMD EPYC).", "Our DFT code, r²SCAN DFPT Γ-point phonons with their ground state (14 atoms, 30 k-points): 14 min on 16 vCPUs (AMD EPYC).", "pydefect, finite-size charge corrections: 2 s on 4 vCPUs (Intel Xeon)."]}}